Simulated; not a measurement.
{"conductor": "W (bcc)", "boundary": "Σ5 (210)[001] symmetric tilt boundary", "disorientation_deg": 36.9, "guest": "Ru", "series": ["The resistance that guests add to the Σ5 (210)[001] symmetric tilt boundary of W (bcc)", "The resistance that Ru adds to conductors' grain boundaries"], "method": "Landauer transmission at zero bias between two semi-infinite perfect crystals, from plane-wave PAW DFT in our DFT code, in r²SCAN, PBEsol, LAK (the meta-GGA of Lebeda, Aschebrock and Kümmel) and PBEsol+SOC (with spin–orbit coupling), all on one structure. The junction's potential comes from a slab of 277 atoms, with about 15 Å or more of each crystal, k-points that span 38 Å or more, a Gaussian smearing of 0.1 eV and no search for lower electronic states. Each crystal's potential comes from a bulk run of its own. The plane waves fade out smoothly around 450 eV in r²SCAN, 360 eV in PBEsol, 570 eV in LAK and 360 eV in PBEsol+SOC. The conductance per area, G, is averaged over the electrons' energies at 300 K, with the atoms at rest, and is summed over 465 inequivalent k-points in r²SCAN, which the program refined. With G₁ and G₂ the perfect crystals' ballistic conductances, the specific resistance is 1/G − (1/G₁ + 1/G₂)/2, a formula that takes the arriving electrons' directions to be randomised. 1 fΩ m² is 10⁻¹⁵ Ω m². Those sizes and methods are of the cell with 1.11 guests per nm². The clean boundary has the same cutoffs, in its own repeat.", "structure_found_by": "The clean boundary is flat, ordered and at 0 K. 7,752 trials on interatomic potentials, ranked by the learned potential PET-MAD, proposed its forms. r²SCAN relaxed the best in a periodic bicrystal, whose boundaries are about 13 Å apart, and this is the lowest that ended soundly, or the simplest that ties with it. It was then set between two perfect crystals at r²SCAN's lattice, which were held at the offset of that bicrystal's grains, and r²SCAN relaxed the 20 Å between them again, in a slab with about 7 Å or more of each. At 1.11 guests per nm², a learned potential proposed the guest's sites, r²SCAN relaxed 8 of them, and the lowest sound one was taken. Every cell was relaxed as a bicrystal with guests at one of its two boundaries, whose grains could part and slide, and then between perfect crystals as the clean one was. The guests are an ordered array, and not a random one. The dilute guest had no moment over 0.1 μB, so no cell has spin.", "tests": "On 15 ordered grain boundaries in 11 conductors, 25 Å of each crystal in the slab changed the resistance by at most 0.5%. Relaxing a region about 10 Å thicker around each of those boundaries changed its resistance by at most 2%. As a second code, SIESTA with TBtrans repeated 200 of our smaller ordered boundaries in PBEsol, on the same structures and by the same formula. Of those, 95 had a guest, and 183 were drawn at random. It gave no result on 2 more. Our DFT code's whole resistance differed from SIESTA's by a median 1.3%, and by at most 20%. In seven null tests, in which the guest was the host's own atom in a shaken supercell, the resistance came within 1.5% of the clean boundary's, and our margin for a real change is twice that. Without the refined run, what the guests add in the main method moved by a median 0.2% of the clean boundary's resistance, and by at most 3%, in 51 cells of 19 cases. A null test at copper's coherent twin was then 3.6% off, so without that run the margin is 7% at a boundary that reflects under a tenth.", "lab_check": "We found no usable measurement of what a known amount of an impurity adds to a boundary's resistance. On elemental metals' clean boundaries this method missed its lab check, as in earlier studies, since real polycrystals resisted up to several times as much.", "the_dilute_site": {"about": "In r²SCAN, PBEsol and RPBE, on r²SCAN's structures, scaled to each method's lattice, at a fixed length and at 0 K. A negative energy favours the boundary over the guest's lowest site in the bulk. In 20 tests, twice the area moved such an energy by about 0.04 eV on average (3 to 6% of the mean size), and by 0.2 eV at most. The lab check above isn't of these energies.", "sort": "in place of W", "distance_from_the_boundary's_plane_A": 0.52, "segregation_energy_eV": {"r²SCAN": -1.47, "PBEsol": -1.4, "RPBE": -1.38}}, "by_coverage": [{"guests_per_nm2": 1.11, "guests'_spacing_along_their_rows_and_between_those_A": [7.1, 12.7], "doubts": ["Some of these results are doubtful; see the notes after them."], "results": {"r²SCAN": {"specific_resistance_fOhm_m2": 1.38, "conductance_per_fOhm_m2": 0.3919, "perfect_crystal's_ballistic_conductance_per_fOhm_m2": 0.853, "percent_of_channels_reflected": 54.0, "program's_estimate_of_the_k_sum's_error_in_the_conductance_percent": 0.8}, "PBEsol": {"specific_resistance_fOhm_m2": 1.3, "conductance_per_fOhm_m2": 0.4214, "perfect_crystal's_ballistic_conductance_per_fOhm_m2": 0.934, "percent_of_channels_reflected": 54.9, "program's_estimate_of_the_k_sum's_error_in_the_conductance_percent": 0.7}, "LAK": {"specific_resistance_fOhm_m2": 1.6, "conductance_per_fOhm_m2": 0.3399, "perfect_crystal's_ballistic_conductance_per_fOhm_m2": 0.747, "percent_of_channels_reflected": 54.5, "program's_estimate_of_the_k_sum's_error_in_the_conductance_percent": 0.9}, "PBEsol+SOC": {"specific_resistance_fOhm_m2": 1.56, "conductance_per_fOhm_m2": 0.3543, "perfect_crystal's_ballistic_conductance_per_fOhm_m2": 0.791, "percent_of_channels_reflected": 55.2, "program's_estimate_of_the_k_sum's_error_in_the_conductance_percent": 1.0}}, "clean_boundary's_specific_resistance_fOhm_m2": {"r²SCAN": 1.42, "PBEsol": 1.33, "LAK": 1.59, "PBEsol+SOC": 1.59}, "added_resistance_fOhm_m2": {"r²SCAN": -0.04, "PBEsol": -0.03, "LAK": 0.01, "PBEsol+SOC": -0.03}, "added_as_percent_of_the_clean": {"r²SCAN": -3, "PBEsol": -2, "LAK": 1, "PBEsol+SOC": -2}, "agreement": "The change is within our margin of 3% in every method.", "in_r²SCAN": {"guest's_neighbours_within_1.25_times_its_shortest_bonds_A": {"W": [2.51, 2.53, 2.57, 2.61, 2.66, 2.71, 2.74, 2.83, 2.93, 3.01]}, "widening_over_the_clean_boundary_A": -0.02, "grains'_slide_from_the_start_A": 0.07, "largest_change_in_a_distance_under_3.5_A_from_the_start_A": 0.05, "guest's_Bader_charge_e": -0.89}, "notes_on_the_results": {"doubts": ["In r²SCAN and PBEsol and LAK and PBEsol+SOC this cell or the clean one lacks the second, refined self-consistent run, so their difference is less sure.", "In the transmission's longer slab r²SCAN leaves a force of 0.14 eV/Å on a relaxed atom."]}}], "the_boundary": {"about": "In r²SCAN, for the clean boundary in the periodic bicrystal. A bond joins atoms within 3.83 Å. An atom is disturbed if its neighbours lie, as a root mean square, over a tenth of the shortest bond from their places in either grain.", "lattice_constants_A": [3.169, 3.169, 3.169], "energy_J_m2": 2.856, "excess_volume_A3_per_A2": 0.3, "repeat's_area_A2": 89.8, "the_boundary's_plane_is": "no mirror or glide plane", "disturbed_atoms_per_nm2": 36.7, "net_bonds_missing_per_nm2": 4.5, "shortest_distances_A": {"bicrystal": {"W–W": 2.52}, "bulk": {"W–W": 2.74}}}, "structure_at_1.11_guests_per_nm2": {"guest's_place_among_the_atoms_between_counted_from_0": 52, "repeat_in_the_plane_A": [[12.676, 0.0, 0.0], [0.0, 7.0861, 0.0]], "lower_crystal": {"fills_the_heights_below_A": 3.428, "vectors_A": [[3.169, 0.0, 0.0], [0.0, 7.0861, 0.0], [-1.5845, 2.1258, 0.7086]], "atoms_A": [["W", 8.736, 0.001, 6.616]]}, "atoms_between_A": [["W", 2.395, 5.671, 3.781], ["W", 5.565, 5.672, 3.775], ["W", 8.738, 5.672, 3.776], ["W", 11.905, 5.672, 3.782], ["W", 0.811, 0.712, 4.495], ["W", 3.977, 0.712, 4.49], ["W", 7.151, 0.711, 4.489], ["W", 10.323, 0.711, 4.492], ["W", 11.906, 2.83, 5.207], ["W", 2.393, 2.83, 5.205], ["W", 5.563, 2.83, 5.193], ["W", 8.738, 2.83, 5.196], ["W", 10.325, 4.963, 5.904], ["W", 0.811, 4.962, 5.909], ["W", 3.974, 4.963, 5.902], ["W", 7.151, 4.962, 5.9], ["W", 5.56, 0.005, 6.608], ["W", 8.741, 0.004, 6.612], ["W", 2.388, 0.002, 6.631], ["W", 11.909, 0.002, 6.636], ["W", 7.15, 2.114, 7.324], ["W", 3.975, 2.12, 7.336], ["W", 10.324, 2.12, 7.339], ["W", 0.81, 2.119, 7.345], ["W", 5.565, 4.244, 7.994], ["W", 8.734, 4.244, 7.999], ["W", 2.393, 4.25, 8.021], ["W", 11.906, 4.249, 8.026], ["W", 7.149, 6.39, 8.719], ["W", 3.964, 6.395, 8.73], ["W", 10.333, 6.393, 8.739], ["W", 0.81, 6.386, 8.767], ["W", 5.567, 1.403, 9.467], ["W", 8.73, 1.401, 9.474], ["W", 2.388, 1.403, 9.498], ["W", 11.907, 1.399, 9.511], ["W", 7.144, 3.535, 10.084], ["W", 4.0, 3.546, 10.112], ["W", 10.297, 3.545, 10.116], ["W", 0.812, 3.551, 10.119], ["W", 5.561, 5.703, 10.735], ["W", 8.73, 5.695, 10.751], ["W", 2.456, 5.677, 10.866], ["W", 11.863, 5.665, 10.899], ["W", 7.152, 0.726, 11.705], ["W", 3.938, 0.698, 11.754], ["W", 10.351, 0.681, 11.774], ["W", 0.797, 0.637, 11.796], ["W", 5.567, 2.879, 12.171], ["W", 8.713, 2.899, 12.173], ["W", 2.4, 2.979, 12.175], ["W", 11.885, 2.993, 12.182], ["Ru", 7.098, 5.05, 12.682], ["W", 4.647, 5.432, 13.19], ["W", 9.51, 5.474, 13.246], ["W", 2.047, 5.429, 13.425], ["W", 12.095, 5.434, 13.486], ["W", 3.916, 2.999, 14.273], ["W", 10.336, 3.007, 14.272], ["W", 0.786, 2.981, 14.278], ["W", 7.13, 2.939, 14.293], ["W", 5.538, 0.755, 14.7], ["W", 8.708, 0.767, 14.719], ["W", 2.369, 0.794, 14.744], ["W", 11.878, 0.807, 14.755], ["W", 7.118, 5.752, 15.423], ["W", 3.908, 5.781, 15.643], ["W", 10.32, 5.789, 15.678], ["W", 0.785, 5.804, 15.742], ["W", 5.528, 3.651, 16.303], ["W", 8.715, 3.654, 16.307], ["W", 2.349, 3.649, 16.342], ["W", 11.892, 3.654, 16.346], ["W", 7.119, 1.483, 16.941], ["W", 3.959, 1.501, 16.97], ["W", 10.281, 1.508, 16.977], ["W", 0.783, 1.513, 17.002], ["W", 5.551, 6.481, 17.665], ["W", 8.685, 6.483, 17.675], ["W", 2.374, 6.491, 17.73], ["W", 11.869, 6.494, 17.736], ["W", 7.119, 4.353, 18.39], ["W", 3.955, 4.347, 18.43], ["W", 10.283, 4.348, 18.438], ["W", 0.782, 4.345, 18.47], ["W", 5.539, 2.22, 19.097], ["W", 8.699, 2.221, 19.099], ["W", 2.37, 2.219, 19.119], ["W", 11.869, 2.22, 19.122], ["W", 7.117, 0.099, 19.803], ["W", 3.962, 0.103, 19.824], ["W", 10.276, 0.104, 19.828], ["W", 0.782, 0.105, 19.846], ["W", 11.867, 5.063, 20.548], ["W", 8.697, 5.062, 20.531], ["W", 5.539, 5.062, 20.53], ["W", 2.371, 5.062, 20.546], ["W", 0.781, 2.931, 21.258], ["W", 10.281, 2.932, 21.248], ["W", 7.118, 2.934, 21.235], ["W", 3.955, 2.932, 21.246], ["W", 2.369, 0.811, 21.956], ["W", 11.867, 0.811, 21.957], ["W", 8.697, 0.811, 21.949], ["W", 5.538, 0.811, 21.948], ["W", 3.954, 5.772, 22.667], ["W", 0.78, 5.773, 22.674], ["W", 10.282, 5.773, 22.668], ["W", 7.117, 5.772, 22.663]], "upper_crystal": {"fills_the_heights_above_A": 23.017, "vectors_A": [[-3.169, 0.0, 0.0], [0.0, -7.0861, 0.0], [1.5845, -2.1258, 0.7086]], "atoms_A": [["W", 10.286, 0.102, 19.829]]}}, "run_times": ["r²SCAN relaxation between two leads, in our DFT code (189 atoms): 26 s on one H200.", "r²SCAN relaxation of a bicrystal and its third vector, in our DFT code, 2 runs (146 atoms): 124 to 249 s each on 32 vCPUs (AMD EPYC, Intel Xeon).", "r²SCAN relaxation between two leads, in our DFT code (189 atoms): 643 s on 32 vCPUs (AMD EPYC 9755).", "r²SCAN transmission in our DFT code (277 atoms): 563 s on one H100.", "PBEsol transmission in our DFT code (277 atoms): 7,663 s on 32 vCPUs (AMD EPYC).", "LAK transmission in our DFT code, 2 runs (277 atoms): 717 to 870 s each on one H100.", "PBEsol+SOC transmission in our DFT code, 2 runs (277 atoms): 5,395 to 5,413 s each on one H100.", "r²SCAN transmission in our DFT code (277 atoms): 7,862 s on 32 vCPUs (AMD EPYC).", "PBEsol transmission in our DFT code (277 atoms): 742 s on one H100."]}